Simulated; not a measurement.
{"formula": "Ga2O3", "space_group": "C2/m", "property": "point defect", "of": {"defect": "Co on Ga's site", "site": ["Ga", "4i", 0.3413, 0, 0.1855]}, "method": {"name": "HSE06 supercell at one k-point, with the atoms relaxed from where r²SCAN left them after a search in PBEsol, and corrected for its size, with r²SCAN's changes of energy in a larger supercell of 160 atoms", "program": "VASP 6.6.1, with our DFT code for the band gap and the permittivities, and pydefect 0.10.1 for the correction", "known_error": "Twelve levels of V to Ni in five semiconductors, none an oxide or halide, lay 0.2 eV too near the valence band on average and up to 0.75; those tests had no larger supercell and no relaxation in the hybrid."}, "notes": ["An electron that might trap itself beside it wasn't sought. Only the nearest neighbours are listed, so longer bonds may be left out. An element's sites are numbered in the order in which the structure lists them.", "The remaining notes are on the crystal's structure and ground state.", "The gap in r²SCAN is typically 20 to 30% too narrow, by our tests."], "caution": "Some of these results are doubtful; see the notes after them.", "values": {"host_band_gap_eV": 4.21, "stable_charges": [1, 0, -1], "further_charges_may_be_stable": true, "transition_levels": [{"charges": "+1/0", "above_valence_band_eV": 0.83, "below_conduction_band_eV": 3.37}, {"charges": "0/-1", "above_valence_band_eV": 2.51, "below_conduction_band_eV": 1.7}], "capture_of_a_carrier": {"charge_before": 1, "captures": "electron", "zero_phonon_line_eV": 3.37, "relaxation_energy_eV": 0.7, "mean_phonon_energy_meV": 81, "huang_rhys_factor": 8.7, "classical_barrier_to_nonradiative_capture_eV": 2.54, "emission_peak_if_radiative_eV": 2.67, "emission_width_at_300_K_eV": 0.59}}, "structure": {"cell": {"a": 12.255, "b": 3.039, "c": 5.808, "beta": 103.81}, "sites": [["Ga", "4i", 0.0905, 0, 0.2948], ["Ga", "4i", 0.3413, 0, 0.1855], ["O", "4i", 0.1642, 0, 0.6092], ["O", "4i", 0.1733, 0, 0.0635], ["O", "4i", 0.4963, 0, 0.7562]], "relaxed_in": "r²SCAN", "starting_structure": "a measured one from the Crystallography Open Database"}, "ground_state": {"method": "r²SCAN", "program": "our DFT code", "energy_above_hull_meV_per_atom": 0, "magnetic_order": "none"}, "notes_on_the_results": {"notes": ["Charges from +2 to −2 were calculated, in a supercell of 80 atoms whose images lie 9.5 Å apart. There, at one mean-value k-point, away from Γ, VASP relaxed 70 defect structures with PBEsol, and then, with r²SCAN, the best at each charge that the defect held. A relaxation stops, often at its first step in the second functional, once it is predicted to gain under 4 meV more in the first or 8 meV in the second, and that gain is counted. One that runs out of steps may have up to 50 meV left. The size correction (after Kumagai and Oba) uses a static permittivity of 10.0 to 12.4 by axis. Each of two sites of Ga had its own search through the charges. The numbers here are for the site Ga2, on which the defect costs least in r²SCAN, to within 0.1 eV, in mid-gap.", "VASP then relaxed the perfect cell and four of the defect's structures in HSE06, on the same lattice. The perfect cell's atoms moved by up to 0.01 Å, which gained 0.03 eV, and the defect's structures were given the same moves beforehand. The valence-band top is the perfect cell's highest level, moved by r²SCAN's step from its k-point to the true top. The gap of 4.21 eV is HSE06's by our DFT code on r²SCAN's structure, plus the 0.03 eV by which relaxing widened it at the cell's k-point.", "With r²SCAN, VASP also relaxed the states that are stable or nearly so in a larger supercell, of 160 atoms whose images lie 12.2 Å apart, and corrected them likewise. That changed their energies by −0.03 eV at +1, −0.02 eV at 0 and −0.02 eV at −1. HSE06 wasn't run in that cell, and its energies at those charges are given the same changes.", "As the Fermi level rises through the gap, the defect's charge goes from +1 to 0, then −1. (+1/0) lies 0.83 eV above the valence-band top and 3.37 eV below the conduction-band bottom. (0/−1) lies 2.51 eV above the valence-band top and 1.70 eV below the conduction-band bottom.", "Counting from the valence-band top, the study from r²SCAN's energies, in HSE06's gap of 4.18 eV on r²SCAN's structure, has (+1/0) at 1.41 eV; (0/−1) at 3.20 eV.", "At a charge of 0, it has 6 O at 1.92 to 1.97 Å, where Ga had 6 O at 1.94 to 2.08 Å. At a charge of −1, with three unpaired electrons and 92% of the atoms' spin on one Co, it has 6 O at 2.00 to 2.18 Å, where Ga had 6 O at 1.94 to 2.08 Å. At a charge of +1, with one unpaired electron and 82% of the atoms' spin on one Co, it has 6 O at 1.83 to 1.96 Å, where Ga had 6 O at 1.94 to 2.08 Å.", "At a charge of +2 the run of a structure that isn't among the stable ones in r²SCAN didn't finish soundly, and is left out.", "The defect's own relaxation in HSE06 gained 0.02 eV at +1, 0.01 eV at 0 and 0.01 eV at −1.", "At a charge of +1 the defect can capture an electron from the conduction-band bottom, which frees 3.37 eV. The atoms then move, by 1.0 amu^½ Å in mass-weighted distance, and give 0.70 eV to phonons, so the emission peaks at 2.67 eV. Of that relaxation, 0.36 eV is the correction for the cell's size, mostly for the ions' polarisation beyond it. The motion and its forces are only those within the cell. By the forces that set off that motion, the phonons' mean energy is 81 meV, and so the Huang–Rhys factor is 8.7. That makes the band 0.56 eV wide at half its height in the cold, and 0.59 eV at 300 K. The two states' parabolas cross 2.5 eV up, which is the classical barrier to capture without light. Any error in HSE06's gap passes into these energies. Stiff modes rule the phonons' mean energy, so the Huang–Rhys factor is a lower bound. This isn't the light of a transition within Co's own d or f shells, which wasn't calculated. In our one test, HSE06 put the emission of C in GaN 0.6 eV too low.", "At a charge of −2 at least one starting structure didn't settle, or rearranged the whole cell, and is left out. Where Co has a partly filled d or f shell, its levels are less sure, since its starting structures and spins are r²SCAN's, and a hybrid too can misplace such a shell.", "The levels on the other site are only for information, and are from r²SCAN's energies in the first supercell, counted from HSE06's valence-band top. On Ga1 it costs 0.31 eV more in mid-gap, and has (+2/+1) at 0.23 eV; (+1/0) at 1.41 eV; (0/−1) at 3.08 eV.", "HSE06 often makes so wide a gap too narrow, by a few tenths of an eV or, in the widest, by over 2 eV, so levels may lie further from one edge or both than is given, and one just inside the true gap may be missed."]}, "run_times": {"this_property": ["Our DFT code, r²SCAN single point (10 atoms, 96 k-points): 14 s on 4 vCPUs (Intel Xeon).", "Our DFT code, HSE06 single point with band energies (10 atoms, 72 k-points, bands at 5 k-points): 32 s on 16 vCPUs (Intel Xeon).", "Our DFT code, r²SCAN single point with band energies (10 atoms, 200 k-points, bands at 4 k-points): 5 s on 4 vCPUs (Intel Xeon).", "Our DFT code, r²SCAN DFPT Γ-point phonons, permittivity and Born charges with their ground state (10 atoms, 96 k-points, further k-points of its own for the field's response): 20 s on 16 vCPUs (Intel Xeon).", "pydefect, finite-size charge corrections, 78 runs: 1 to 5 s each on 4 vCPUs, summing to 2.8 min.", "Its runs, timed or not, include those on the perfect crystal, and the semilocal search for the defect's structures."]}}